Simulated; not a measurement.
{"formula": "BaAs2", "space_group": "Pc", "property": "refractive index and optical absorption", "method": {"name": "r²SCAN+rVV10 by independent particles, moved to HSE06's gap, without excitons, local fields, phonons or spin–orbit coupling", "program": "dft", "known_error": "In our tests on 54 crystals with direct gaps over 1.2 eV, it missed the refractive index measured below the gap by 3% on average, while Abbe numbers were about a quarter too high, and absorption near the edge was often only half the measured."}, "caution": "The crystal's structure or ground state is in some doubt; see the notes after the results.", "structure": {"cell": {"a": 6.58, "b": 12.606, "c": 8.099, "beta": 127.96}, "sites": [["Ba", "2a", 0, 0.0771, 0], ["Ba", "2a", 0.2791, 0.2741, 0.5697], ["Ba", "2a", 0.5516, 0.4163, 0.2027], ["As", "2a", 0.1051, 0.4885, 0.2394], ["As", "2a", 0.4305, 0.0777, 0.9055], ["As", "2a", 0.5727, 0.1083, 0.4622], ["As", "2a", 0.7189, 0.155, 0.2526], ["As", "2a", 0.8529, 0.3439, 1.0026], ["As", "2a", 0.898, 0.3467, 0.7138]], "relaxed_in": "r²SCAN+rVV10", "starting_structure": "a measured one from the Crystallography Open Database"}, "values": {"refractive_index_at_long_wavelengths": 3.44, "electronic_permittivity": 11.9, "refractive_index_at_589_nm": 3.86, "refractive_index_at_589_nm_by_polarisation": {"perpendicular to the bc plane": 3.43, "along b": 4.03, "along c": 4.1}, "birefringence_at_long_wavelengths": 0.607, "birefringence_at_589_nm": 0.675, "abbe_number": null, "onset_of_direct_absorption_at_1_per_μm_eV": 0.94, "onset_above_band_gap_eV": 0.12, "onset_of_direct_absorption_at_10_per_μm_eV": 1.5, "direct_absorption_at_589_nm_per_μm": 23, "efficiency_of_an_ideal_solar_cell_0.5_μm_thick_by_direct_absorption_percent": 24.7}, "ground_state": {"method": "r²SCAN+rVV10", "program": "dft", "energy_above_hull_meV_per_atom": 0, "magnetic_order": "none"}, "notes_on_the_results": {"notes": ["Every transition is moved up by 0.29 eV, which makes the least direct gap 0.85 eV, as in HSE06. The band gap in HSE06 is 0.82 eV, and without phonons nothing is absorbed between the two.", "The transition across r²SCAN+rVV10's least direct gap, at Γ, is weak: its Kane energy 2|p|²/m is 0.15 eV, as a mean over polarisations. That is summed over the 2 transitions within about 0.03 eV of the lowest. The first transition at that point whose mean Kane energy is 1 eV or more lies 1.53 eV higher.", "Some polarisation reaches 1 per μm at 0.87 eV, and at 1.07 eV all of them do, a spread of 0.19 eV. The first polarisation lies along b and the last at 54° from a, 90° apart.", "Up to 8 eV, the mean ε₂, smoothed, has a peak of 11 at 3.4 eV.", "Light of 589 nm lies above the direct gap, so the index there is the real part of a complex one, which we haven't tested and which can change fast with the wavelength. The mean index doesn't rise from 656 nm to 486, where it is 3.85 and 3.70, so it has no Abbe number.", "Sunlight (AM1.5G) offers 53.1 mA/cm² above the band gap of 0.82 eV, of which a film 500 nm thick on a mirror, with no reflection at its front, absorbs 50.0. With only the radiative loss of a perfect absorber with that gap, a film's efficiency would be 24.7%.", "The onsets share the error of HSE06's gap. In our tests on 27 semiconductors to which it gave under 1 eV, HSE06 missed the measured gap by 0.2 eV on average.", "The remaining notes are on the crystal's structure and ground state.", "At its size, the gap in r²SCAN+rVV10 is typically 20 to 40% too narrow, by our tests, and can be under half the real one."]}, "run_times": {"this_property": ["HSE06 single point with band energies (18 atoms, 32 k-points, bands at 5 k-points): 65 s on 32 vCPUs (AMD EPYC).", "r²SCAN+rVV10 single point with independent-particle optics, 2 runs (18 atoms, 72 k-points): 52 s (1 k-point for the optics, 59 empty bands) and 18 min (123 empty bands) on 16 vCPUs (AMD EPYC).", "Together these used 5.6 vCPU-hours."]}}